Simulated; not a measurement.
{"formula": "MnGa2Se2S2", "space_group": "C2", "property": "band gap and magnetic moments under pressure", "method": {"name": "r²SCAN, from cells of slightly less and more volume with the shape and atoms relaxed, at 0 K", "program": "dft", "known_error": "In our tests of r²SCAN on nine mostly stiff crystals without moments, the gap's dE/d ln V was on average 1.0 eV from the measured one and its dE/dP 7 meV per GPa, though a soft crystal's error per GPa can be many times that, and those tests say nothing of a magnet's slopes."}, "notes": ["The remaining notes are on the crystal's structure and ground state.", "r²SCAN can choose the wrong magnetic order, or give one to a crystal that really has none."], "caution": "Some of these results are doubtful; see the notes after them.", "structure": {"cell": {"a": 7.829, "b": 10.535, "c": 5.525, "beta": 133.8}, "sites": [["Mn", "2a", 0, 0, 0], ["Ga", "2a", 0, 0.5078, 0], ["Ga", "2b", 0, 0.2632, 0.5], ["Se", "4c", 0.232, 0.6437, 0.4867], ["S", "4c", 0.2311, 0.3793, 0.9875]], "relaxed_in": "r²SCAN", "starting_structure": "a calculated one from the Open Quantum Materials Database"}, "values": {"gap_slope_with_pressure_meV_per_GPa": null, "gap_slope_with_log_volume_eV": null, "least_direct_gap_slope_with_log_volume_eV": -2.53, "log_moment_slope_with_log_volume": 0.05, "hydrostatic_bulk_modulus_GPa": 41.8}, "ground_state": {"method": "r²SCAN", "program": "dft", "energy_above_hull_meV_per_atom": 4, "band_gap_eV": 2.37, "magnetic_order": "antiferromagnetic"}, "notes_on_the_results": {"notes": ["With 2% less and more volume (steps of 0.02 in ln V), and the shape and atoms relaxed, in the same magnetic order, the pressure changes by +0.87 and −0.80 GPa, which is a bulk modulus of 41.8 GPa. Each 1% of volume changes a by 0.33%, b by 0.24% and c by 0.39%, and the angles too.", "The r²SCAN gap changes by −13 meV when squeezed and by −53 meV when stretched. Those make no single slope, as the bottom of the conduction bands moves to another k-point when squeezed. The squeezed side alone gives a dE/d ln V of 0.67 eV and the stretched side −2.66, and neither counts as a result.", "The least direct gap changes by +48 meV when squeezed and by −53 meV when stretched, so its dE/d ln V is −2.53 eV and its dE/dP is 60.5 meV per GPa.", "The integral of the spin density's size, which is 0.71 μB per atom, changes by −0.11% when squeezed and by +0.10% when stretched, so d ln m/d ln V is 0.05.", "The remaining notes are on the crystal's structure and ground state.", "Without a U, the gap in r²SCAN of a compound with moments on an open d shell can be several times too narrow."]}, "run_times": {"this_property": ["r²SCAN relaxation in a fixed cell, 9 runs (14 atoms, 140 k-points, spin-polarised): from 43 s (1 step) to 2.1 min (4 steps) on 16 vCPUs, summing to 11 min.", "r²SCAN single point with band energies, 3 runs (14 atoms, 140 k-points, spin-polarised): from 27 s (bands at 55 k-points) to 37 s (bands at 54 k-points) on 16 vCPUs, summing to 97 s.", "Together these used 3.3 vCPU-hours."]}}